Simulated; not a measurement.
{"formula": "Ba4SnAs4", "space_group": "P4_2/nmc", "property": "infrared spectrum", "method": {"name": "r²SCAN+rVV10, from the harmonic vibrations at Γ and the Born charges, with the response to a field in r²SCAN", "program": "dft", "known_error": "In our tests of r²SCAN on 200 measured infrared and Raman lines of 41 crystals, half of the frequencies were within 1.6% and nine in ten within 7%, soft ones worst, but no intensity was compared with a measurement."}, "notes": ["By symmetry, the optical modes are 4A1g + 5B1g + 2B2g + 7Eg, seen in Raman spectra alone; 4A2u + 6Eu, seen in infrared spectra alone; and 2A1u + 2A2g + 2B1u + 4B2u, seen in neither.", "Only a few kinds of bond are examined in naming a mode's motion, so it may also stretch others.", "The lines are at their harmonic, transverse frequencies. Stability away from Γ wasn't calculated. Intensities are areas, averaged over directions and for a mole of the formula as it's written. A relative one has the largest as 100, and is null where symmetry forbids the line. Brackets give the direction of the field that is absorbed. Only the main shares of the kinetic energy are given.", "The values leave out spin–orbit coupling."], "caution": "Some of these results are doubtful; see the notes after them.", "values": {"infrared_active_lines": 10, "strongest_line_cm-1": 108, "its_intensity_km_per_mol": 759, "total_intensity_km_per_mol": 2393, "highest_polar_longitudinal_frequency_cm-1": 224, "lines": [{"frequency_cm-1": 45, "symmetry": "A2g", "relative_intensity": null, "raman_active": false, "kinetic_energy": "Ba 75%, As 25%"}, {"frequency_cm-1": 51, "symmetry": "Eu (⊥ c)", "relative_intensity": 0, "raman_active": false, "kinetic_energy": "Ba 51%, As 48%"}, {"frequency_cm-1": 52, "symmetry": "B1g", "relative_intensity": null, "raman_active": true, "kinetic_energy": "Ba 41%, As 40%, Sn 18%", "motion": "shifts SnAs₄ groups"}, {"frequency_cm-1": 54, "symmetry": "Eg", "relative_intensity": null, "raman_active": true, "kinetic_energy": "Ba 69%, As 19%"}, {"frequency_cm-1": 56, "symmetry": "B1u", "relative_intensity": null, "raman_active": false, "kinetic_energy": "Ba 92%"}, {"frequency_cm-1": 60, "symmetry": "A1u", "relative_intensity": null, "raman_active": false, "kinetic_energy": "Ba 97%"}, {"frequency_cm-1": 62, "symmetry": "Eu (⊥ c)", "relative_intensity": 17, "raman_active": false, "kinetic_energy": "Ba 84%"}, {"frequency_cm-1": 65, "symmetry": "Eg", "relative_intensity": null, "raman_active": true, "kinetic_energy": "Ba 65%, Sn 18%, As 17%"}, {"frequency_cm-1": 69, "symmetry": "A1g", "relative_intensity": null, "raman_active": true, "kinetic_energy": "Ba 93%"}, {"frequency_cm-1": 71, "symmetry": "B1g", "relative_intensity": null, "raman_active": true, "kinetic_energy": "Ba 90%"}, {"frequency_cm-1": 80, "symmetry": "B2g", "relative_intensity": null, "raman_active": true, "kinetic_energy": "Ba 86%"}, {"frequency_cm-1": 81, "symmetry": "A2u (∥ c)", "relative_intensity": 5, "raman_active": false, "kinetic_energy": "Ba 76%, Sn 16%"}, {"frequency_cm-1": 82, "symmetry": "B1u", "relative_intensity": null, "raman_active": false, "kinetic_energy": "As 92%", "motion": "turns SnAs₄ groups"}, {"frequency_cm-1": 86, "symmetry": "Eg", "relative_intensity": null, "raman_active": true, "kinetic_energy": "As 75%, Ba 23%", "motion": "turns SnAs₄ groups"}, {"frequency_cm-1": 88, "symmetry": "Eg", "relative_intensity": null, "raman_active": true, "kinetic_energy": "Ba 86%"}, {"frequency_cm-1": 89, "symmetry": "B2u", "relative_intensity": null, "raman_active": false, "kinetic_energy": "Ba 99%"}, {"frequency_cm-1": 94, "symmetry": "Eu (⊥ c)", "relative_intensity": 8, "raman_active": false, "kinetic_energy": "As 52%, Ba 48%"}, {"frequency_cm-1": 95, "symmetry": "A1g", "relative_intensity": null, "raman_active": true, "kinetic_energy": "Ba 51%, As 49%"}, {"frequency_cm-1": 96, "symmetry": "A2u (∥ c)", "relative_intensity": 83, "raman_active": false, "kinetic_energy": "As 62%, Ba 36%"}, {"frequency_cm-1": 100, "symmetry": "A2g", "relative_intensity": null, "raman_active": false, "kinetic_energy": "As 75%, Ba 25%", "motion": "turns SnAs₄ groups"}, {"frequency_cm-1": 104, "symmetry": "B2u", "relative_intensity": null, "raman_active": false, "kinetic_energy": "Ba 59%, As 41%"}, {"frequency_cm-1": 105, "symmetry": "B1g", "relative_intensity": null, "raman_active": true, "kinetic_energy": "As 59%, Ba 37%"}, {"frequency_cm-1": 105, "symmetry": "A1u", "relative_intensity": null, "raman_active": false, "kinetic_energy": "As 97%", "motion": "bends SnAs₄ groups"}, {"frequency_cm-1": 105, "symmetry": "Eg", "relative_intensity": null, "raman_active": true, "kinetic_energy": "As 41%, Ba 41%, Sn 17%", "motion": "shifts SnAs₄ groups"}, {"frequency_cm-1": 108, "symmetry": "Eu (⊥ c)", "relative_intensity": 100, "raman_active": false, "kinetic_energy": "Ba 55%, As 42%"}, {"frequency_cm-1": 110, "symmetry": "Eu (⊥ c)", "relative_intensity": 1, "raman_active": false, "kinetic_energy": "As 65%, Sn 32%", "motion": "bends SnAs₄ groups"}, {"frequency_cm-1": 112, "symmetry": "A1g", "relative_intensity": null, "raman_active": true, "kinetic_energy": "Ba 55%, As 45%"}, {"frequency_cm-1": 114, "symmetry": "B2u", "relative_intensity": null, "raman_active": false, "kinetic_energy": "As 61%, Ba 39%", "motion": "bends SnAs₄ groups"}, {"frequency_cm-1": 114, "symmetry": "B2g", "relative_intensity": null, "raman_active": true, "kinetic_energy": "As 86%", "motion": "bends SnAs₄ groups"}, {"frequency_cm-1": 120, "symmetry": "B1g", "relative_intensity": null, "raman_active": true, "kinetic_energy": "As 45%, Ba 27%, Sn 27%"}, {"frequency_cm-1": 126, "symmetry": "Eg", "relative_intensity": null, "raman_active": true, "kinetic_energy": "As 80%", "motion": "bends SnAs₄ groups"}, {"frequency_cm-1": 134, "symmetry": "A2u (∥ c)", "relative_intensity": 2, "raman_active": false, "kinetic_energy": "As 44%, Sn 28%, Ba 27%", "motion": "bends SnAs₄ groups"}, {"frequency_cm-1": 188, "symmetry": "A1g", "relative_intensity": null, "raman_active": true, "kinetic_energy": "As 99%", "motion": "stretches Sn–As symmetrically"}, {"frequency_cm-1": 195, "symmetry": "B2u", "relative_intensity": null, "raman_active": false, "kinetic_energy": "As 97%", "motion": "stretches Sn–As symmetrically"}, {"frequency_cm-1": 206, "symmetry": "Eu (⊥ c)", "relative_intensity": 79, "raman_active": false, "kinetic_energy": "As 53%, Sn 44%", "motion": "stretches Sn–As antisymmetrically"}, {"frequency_cm-1": 206, "symmetry": "Eg", "relative_intensity": null, "raman_active": true, "kinetic_energy": "As 54%, Sn 44%", "motion": "stretches Sn–As antisymmetrically"}, {"frequency_cm-1": 207, "symmetry": "B1g", "relative_intensity": null, "raman_active": true, "kinetic_energy": "Sn 50%, As 46%", "motion": "stretches Sn–As antisymmetrically"}, {"frequency_cm-1": 215, "symmetry": "A2u (∥ c)", "relative_intensity": 19, "raman_active": false, "kinetic_energy": "As 54%, Sn 41%", "motion": "stretches Sn–As antisymmetrically"}]}, "structure": {"origin_choice": 2, "cell": {"a": 9.484, "c": 7.001}, "sites": [["Ba", "8g", 0.25, 0.0196, 0.571], ["Sn", "2a", 0.75, 0.25, 0.75], ["As", "8g", 0.25, 0.5197, 0.041]], "relaxed_in": "r²SCAN+rVV10", "starting_structure": "a calculated one from the Alexandria database"}, "ground_state": {"method": "r²SCAN+rVV10", "program": "dft", "energy_above_hull_meV_per_atom": 24, "magnetic_order": "none"}, "notes_on_the_results": {"notes": ["The second strongest line, at 96 cm⁻¹, is 83% as strong as the strongest, so a small error could make them change places.", "The Born charges, as means over directions and each element's atoms, are 2.61 for Ba, 2.29 for Sn and −3.19 for As. A line's dipole needn't follow from the mean Born charges, since their principal values run from −4.10 to −2.40 for As.", "The remaining notes are on the crystal's structure and ground state.", "The crystal lies 24 meV per atom above another structure of this formula, one built by analogy with a form of Ba₄GeAs₄, in space group P-43n.", "In r²SCAN+rVV10, a gap as narrow as this crystal's is often half the real one, or less."]}, "run_times": {"this_property": ["r²SCAN+rVV10 finite-difference Γ-point phonons with their ground state (18 atoms, 72 k-points): 2.0 min on 16 vCPUs (AMD EPYC).", "r²SCAN DFPT permittivity and Born charges with their ground state (18 atoms, 72 k-points, further k-points of its own for the field's response): 2.2 min on 16 vCPUs (Intel Xeon).", "Together these used 67 vCPU-minutes."]}}